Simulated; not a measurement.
{"formula": "RbTlAgI3", "space_group": "P2_1/m", "property": "electric field gradients and quadrupole couplings", "method": {"name": "r²SCAN+rVV10", "program": "dft", "known_error": "In our tests on 74 crystals, 83 quadrupole couplings of various elements lay typically 10% from the measured ones, and within 25% four times in five, though small ones can be far off."}, "notes": ["The gradients are for atoms at rest. Vzz is the tensor's principal value of largest size. A coupling is the size of eQVzz/h, for the isotope's tabulated quadrupole moment Q (Stone, IAEA, INDC(NDS)-0833, 2021). A site's number counts its element's sites in the structure's order.", "Spin–orbit coupling is left out, which can move the gradients at and beside Tl and I. In our tests it moved some heavy elements' by next to nothing, and Bi's in Bi₂Se₃ by over half.", "We haven't compared a gradient at Tl with measurement, so the known error doesn't cover it.", "The remaining notes are on the crystal's structure and ground state.", "r²SCAN+rVV10 puts Cu's and Ag's filled d levels too high, so such a compound's gap is typically 1 to 2 eV too narrow, and can close.", "With spin–orbit coupling a gap in r²SCAN+rVV10 is usually too narrow, so it needn't be nearer the real one than the gap without."], "caution": "Some of these results are doubtful; see the notes after them.", "values": {"sites": {"Rb": {"Vzz_1e21_V_per_m2": 1.97, "asymmetry": 0.98, "isotope": "87Rb", "quadrupole_coupling_size_MHz": 6.37, "highest_NQR_line_MHz": 3.66}, "Tl": {"Vzz_1e21_V_per_m2": 8.63, "asymmetry": 0.34}, "Ag": {"Vzz_1e21_V_per_m2": -1.1, "asymmetry": 0.83}, "I1": {"Vzz_1e21_V_per_m2": -22.9, "asymmetry": 0.32, "Vzz_axis": "at 73° to its shortest bond (to Ag)", "isotope": "127I", "quadrupole_coupling_size_MHz": 380, "highest_NQR_line_MHz": 112}, "I2": {"Vzz_1e21_V_per_m2": -9.18, "asymmetry": 0.7, "Vzz_axis": "towards a neighbouring Rb", "isotope": "127I", "quadrupole_coupling_size_MHz": 153, "highest_NQR_line_MHz": 42.5}, "I3": {"Vzz_1e21_V_per_m2": 23.1, "asymmetry": 0.35, "Vzz_axis": "towards a neighbouring Ag", "isotope": "127I", "quadrupole_coupling_size_MHz": 384, "highest_NQR_line_MHz": 113}}}, "structure": {"cell": {"a": 10.402, "b": 4.608, "c": 10.673, "beta": 97.99}, "sites": [["Rb", "2e", 0.1775, 0.25, 0.1457], ["Tl", "2e", 0.1983, 0.25, 0.6606], ["Ag", "2e", 0.5792, 0.25, 0.5694], ["I", "2e", 0.5085, 0.25, 0.2999], ["I", "2e", 0.8334, 0.25, 0.1109], ["I", "2e", 0.856, 0.25, 0.5984]], "relaxed_in": "r²SCAN+rVV10", "starting_structure": "a calculated one from the Alexandria database"}, "ground_state": {"method": "r²SCAN+rVV10", "program": "dft", "energy_above_hull_meV_per_atom": 48, "magnetic_order": "none"}, "notes_on_the_results": {"notes": ["By Löwdin's projections, I1's p orbital along the axis of Vzz holds 1.87 electrons, and the two across it 1.78 each on average; I2's p orbital along the axis of Vzz holds 1.92 electrons, and the two across it 1.81 each on average; I3's p orbital along the axis of Vzz holds 1.74 electrons, and the two across it 1.86 each on average. These counts move charge from anions to cations, so they compare only between sites with like neighbours, and to about 0.03 electron. In our tests an imbalance of under 0.2 electron followed the gradient poorly.", "Where the asymmetry is near 1, Vzz's sign and axis say little."]}, "run_times": {"this_property": ["r²SCAN+rVV10 single point with electric field gradients (12 atoms, 72 k-points): 15 s on 16 vCPUs (Intel Xeon).", "r²SCAN+rVV10 single point (12 atoms, 72 k-points): 22 s on 16 vCPUs (Intel Xeon).", "Together these used 9.9 vCPU-minutes."]}}